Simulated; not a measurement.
{"formula": "ZrPt5Au2", "space_group": "Fmmm", "property": "relaxed structure and formation energy", "method": {"name": "r²SCAN", "program": "our DFT code", "known_error": "On alloys and other crystals with few anions or none in our tests, it missed measured formation enthalpies by 0.05 eV per atom and volumes by 1.5% on average. Its competing phases and elements may have used any of our builds. Put on one zero, their energies agreed within 0.13 meV per atom in nine of ten, but about one magnetic run in fifty ended in another state."}, "notes": ["A learned potential took the relaxation's first steps, and DFT finished it. No distortion of lower symmetry was looked for, except any that an order of spins or orbitals brings, so the crystal may be unstable against one.", "The values with spin–orbit coupling rest on a further run, with no atom moved. All the others leave it out. In our tests on six compounds, our DFT code and VASP differed by 0.01 eV per atom on average in the coupling's effect on the formation energy.", "The hull is built from a list of measured and predicted phases of these elements, in the same method. Most of those were relaxed by a learned potential and then loosely by DFT, which in a few left the potential's cell as it was.", "In our tests the cohesive energies of 22 transition metals missed by 0.4 eV per atom on average, and a compound carries its elements' errors in proportion.", "The states at the Fermi level are averaged over about 0.1 eV.", "A label such as Pt1 counts that element's sites, in the structure's order.", "The formation energy is relative to ω-Zr (lower in r²SCAN than its usual form), fcc Pt and fcc Au.", "Our list of phases has no other structure of this formula, so none was compared."], "structure": {"cell": {"a": 5.757, "b": 7.84, "c": 11.601}, "sites": [["Zr", "4a", 0, 0, 0], ["Pt", "4b", 0, 0, 0.5], ["Pt", "16j", 0.25, 0.25, 0.1228], ["Au", "8i", 0, 0, 0.254]], "relaxed_in": "r²SCAN", "before_relaxation": {"source": "a calculated one from the Alexandria database", "space_group": "Fmmm", "cell": {"a": 5.805, "b": 7.908, "c": 11.7}, "sites": [["Zr", "4a", 0, 0, 0], ["Pt", "4b", 0, 0, 0.5], ["Pt", "16j", 0.25, 0.25, 0.1226], ["Au", "8i", 0, 0, 0.254]]}}, "values": {"formation_energy_eV_per_atom": -0.495, "energy_above_hull_meV_per_atom": 85, "cohesive_energy_eV_per_atom": 5.61, "band_gap_eV": 0.0, "states_at_fermi_level_per_eV_per_atom": 0.41, "unenhanced_sommerfeld_coefficient_mJ_per_K2_per_mol_of_atoms": 0.97, "density_g_per_cm3": 18.53, "volume_Å3_per_atom": 16.36, "magnetic_order": "none", "formation_energy_with_spin_orbit_eV_per_atom": -0.479, "band_gap_with_spin_orbit_eV": 0.0, "states_at_fermi_level_with_spin_orbit_per_eV_per_atom": 0.42, "dimensions_of_bonding": 3, "is_polar": false, "nearest_neighbours_Å": {"Pt–Au": 2.82, "Pt–Pt": 2.82, "Zr–Pt": 2.82}, "neighbours": {"Zr": "10 Pt (8 at 2.82 and 2 at 2.88 Å) and 2 Au at 2.95 Å [cuboctahedron]", "Pt1": "8 Pt at 2.82 Å, 2 Au at 2.85 Å and 2 Zr at 2.88 Å [cuboctahedron]", "Pt2": "2 Zr at 2.82 Å, 6 Pt at 2.82 to 2.95 Å and 4 Au (2 at 2.82 and 2 at 2.87 Å) [cuboctahedron]", "Au": "9 Pt (4 at 2.82, 1 at 2.85 and 4 at 2.87 Å), 2 Au at 2.88 Å and 1 Zr at 2.95 Å [cuboctahedron]"}, "lowest_mixture_of_other_formulas": [{"formula": "ZrPt8", "space_group": "I4/mmm", "share_of_atoms": 0.45, "formation_energy_eV_per_atom": -0.544, "structure_is_from": "the Materials Project"}, {"formula": "ZrPt3", "space_group": "P6_3/mmc", "share_of_atoms": 0.3, "formation_energy_eV_per_atom": -1.119, "structure_is_from": "the Materials Project"}, {"formula": "Au", "share_of_atoms": 0.25}], "energy_above_that_mixture_meV_per_atom": 85}, "notes_on_the_results": {"notes": ["No lower state came from starting with parallel spins."]}, "run_times": {"relaxation_and_ground_state": ["The learned potential PET-MAD, first guess at the structure, which DFT may not use (8 atoms): 15 s on 4 vCPUs (AMD EPYC).", "Our DFT code, r²SCAN single point, 5 runs (8 atoms): from 9 s (245 k-points, light settings) to 30 s (720 k-points) on 4 vCPUs (Intel Xeon), summing to 87 s.", "Our DFT code, r²SCAN relaxation (8 atoms, 320 k-points, 5 steps): 17 s on 16 vCPUs (Intel Xeon).", "Our DFT code, r²SCAN single point with band energies (8 atoms, 384 k-points, bands at 254 k-points): 17 s on 16 vCPUs (Intel Xeon).", "Our DFT code, r²SCAN single point with density of states (8 atoms, 189 k-points, 1,512-point k-mesh for the density of states): 8 s on 16 vCPUs (AMD EPYC).", "Our DFT code, r²SCAN+SOC single point with density of states (8 atoms, 189 k-points, 1,512-point k-mesh for the density of states): 32 s on 16 vCPUs (AMD EPYC).", "Together these used 27 vCPU-minutes."]}}